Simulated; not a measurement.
{"defect": "Hf in place of Si", "place": "1.3 Å into the Si from interface 2, the lower (001) face of Si under HfO₂", "stack": "HfO₂ on Si(001)", "series": ["Hf on the Si site of Si in a stack of HfO₂ on Si(001), by its depth at interface 2, the lower (001) face of Si under HfO₂"], "model": "The clean cell has 237 atoms and is 10.9 × 10.9 Å in the plane. It repeats 17 Å of Si and 14 Å of amorphous HfO₂, with no vacuum. The cell is a periodic stack of 17 Å of Si(001), at its own r²SCAN lattice in the plane, and 14 Å of amorphous HfO₂, of about 10.0 g/cm³. The channel's two faces have 24 Si–O and 4 Si–H bonds, and 2 Si–Si between their own atoms. The film has just enough oxygen to close every shell. The learned potentials NEP89 and PET-MAD melted the film and cooled it over about 160 ps, with restraints that kept the faces' chosen bonds, the layers and a small dipole, and kept it from crystallising. It was chosen from several such quenches for a clean gap and a weak field in the channel, in r²SCAN. r²SCAN made and undid 24 defects in it, to let it settle, and relaxed its atoms and its period. A real interface has many local structures, and this is only one model.", "method": "Plane-wave PAW DFT in our DFT code, with waves that fade out about a cutoff of 510 eV and end at 561, the one k-point (¼, ¼, ¼) and 0.01 eV of Gaussian smearing. The meta-GGA r²SCAN and the screened hybrid HSE06 each relaxed all the atoms, at a fixed lattice. The learned potential PET-MAD, which knows no charge, relaxed 92 starts near this site and proposed 32 forms. Rough neutral single points, and then the relaxed states' orbitals, suggested which charges could be stable with the Fermi level between about -0.3 and 1.4 eV on HSE06's scale below. No charge past ±4 was tried, nor past ±2 in a cell that differs from the clean one only by an O atom or an added H. r²SCAN relaxed the likeliest forms, and some that were built by rule, with the charge +2, +1, 0, −1, −2, −3 or −4. In each charge that it held, it also relaxed any new form among the lowest two that another learned potential found from those forms and 32 or more distortions. That search had two rounds, whose starts and forms are counted together, repeats included. The second had more and other distortions, and handed up to twice as many forms to r²SCAN. In the end each charge's Gaussian was moved across the layers from the defect's centre, by its fitted dipole over that charge and by 4 Å at most. The dipole was fitted again there, and that correction is the one used unless it gave a lower energy. The forms were then ranked again. HSE06 relaxed the lowest of them and further starts, with the charge +2, +1, 0, −1 or −2. Each charge's lowest state was then solved again, in every functional, with a free spin and a search for lower electronic states. A charge counts only if it stays at the defect. Its periodic images are removed by this study's own solution of Komsa and Pasquarello's model, with a Gaussian charge and a fitted dipole between layers of calculated permittivity, lined up at the far atoms. As a check, HSE06 relaxed each state again in a cell of twice the area, without that search. A layer's band edges are calculated apart, in the same functional on a k-mesh, and lined up by the potential at its inner atoms. They are the bulk material's, and lack a thin layer's confinement, though a monolayer's are those of the lone sheet. A crystal's have r²SCAN's shift from spin–orbit coupling, which nothing else has, and a glass's lie in the tails of its bands. No energy has vibrations or temperature.", "known_errors": "Against 10 measured levels of dangling bonds at Si and SiC under SiO₂, HSE06 was 0.58 eV off on average (28% of the gap). That failed our check, as it did no better between like cases than predicting no change. On Si its +1/0 levels were on average 0.31 eV too low (28%), and its 0/−1 levels 0.13 eV too high (12%). On SiC those of a C adatom over a second-layer C, which may not be the measured centre, were 2.01 eV too high (62%). Against 46 measured levels of main-group defects in bulk crystals, placed in the middle of such stacks' channels, HSE06 gave a value for 43, and was 0.13 eV off on average (7% of the gap). That missed our marks, but beat predicting no change between like cases. Against 24 measured levels of transition metals placed likewise, HSE06 was 0.18 eV off on average (13% of the gap). That passed our check. Against 9 measured levels in insulators, which are less surely assigned, HSE06 gave a value for 7, and was 0.54 eV off on average (8% of the insulator's calculated gap), mostly too low. That missed our marks, but beat predicting no change between like cases. Against 36 measured valence offsets at insulators, HSE06 was 0.73 eV off on average (36% of their size), mostly too low. That missed our marks, but beat predicting no change between like cases. HSE06's isotropic hyperfine couplings were a median of 22% from 9 measured ones. That missed our marks, but beat predicting no change between like cases. This stack's HSE06 barrier for holes from Si into amorphous HfO₂, as a mean over its interfaces, is 0.20 eV (8%) under the median of 6 laboratories' measurements, which span 0.6 eV. This stack's HSE06 barrier for electrons from the valence edge of Si into amorphous HfO₂, as a mean over its interfaces, is 0.07 eV (2%) under one laboratory's measurement. A 4×4 k-mesh moved r²SCAN's formation energies of seven defects by up to 0.03 eV (about 1%) in a stack on Si that is 12 Å wide, and a Si vacancy's by 0.18 eV (about 5%) in one of 11 Å. The search for forms had one round unless the method says two, and it can miss a lower one, above all in a glass. After one round, a harder search put some charge over 0.1 eV lower in r²SCAN in 18 of 70 random defects, by 0.55 eV on average (19% of those formation energies) and up to 1.3. After two, a third round did so in 8 of 50 others, by 0.47 eV on average (23% of those formation energies) and up to 1.0. A state with fewer than two unpaired electrons had our DFT code's light search for lower electronic states, and its standard one lowered none of 180 such states. In 139 defects, VASP's r²SCAN levels on the same structures differed by 0.02 eV on average (0.8% of the first layer's HSE06 gap).", "notes": ["In HSE06 these atoms have left their sites in the clean stack, by up to 2.8 Å: in charge +2 and +1, Hf238; in charge 0, Si8; in charge −1 and −2, Hf238 and Si8. The energies and levels of such a charge include that rearrangement.", "In charge +1 the atoms ended in different forms in HSE06 and r²SCAN, so part of their difference is one of structure.", "A cell of twice the area moves HSE06's energy of charge −1 by -0.21 eV and −2 by -0.22 eV, so the values aren't converged to better than that.", "In charge +2 it lies 0.1 Å into the Si from interface 2, the lower (001) face of Si under HfO₂.", "In charge +1 it lies 0.1 Å into the amorphous HfO₂ from interface 2, the lower (001) face of Si under HfO₂.", "At a level outside the gap of Si, one of the two charges would in time give its carrier to those bands. It stays at the defect here, since this thin cell's gap is wider or its own atoms hold it."], "conventions": "Edges, levels and orbitals count from each functional's own valence edge of Si, where that layer comes nearest to the defect. A formation energy has the Fermi level there, and exchanges atoms with hcp Hf and Si. A solid element has its r²SCAN structure, a dense k-mesh, and no spin unless it's Cr, Mn, Fe, Co or Ni. A hybrid's energy for a metal is a doubtful zero, as the program often warned there of an unstable state, and its search lowered Co and Ni by 0.1 to 0.3 eV an atom. Atoms keep their numbers in the clean stack. The near atoms' places count from the defect's centre, with z across the layers. Each is at its periodic image nearest that, so a bond may cross the cell's edge. An IAO charge is an atom's charge in our DFT code's intrinsic atomic orbitals. A distortion includes any shift of whole layers against each other, which so small a cell can exaggerate.", "the_site_in_the_clean_stack_in_HSE06": {"atoms": [{"atom": "Si16", "bonds_angstrom": ["Si 2.378", "Si 2.379", "Si 2.390", "Si 2.398"], "bond_angles_degrees": [100.6, 101.6, 104.3, 114.0, 118.2, 118.7], "iao_charge": -0.18}]}, "band_edges_eV": {"HSE06": {"Si": {"valence": 0.0, "conduction": 1.13}, "amorphous HfO₂": {"valence": -2.85, "conduction": 2.7}}, "HISS": {"Si": {"valence": 0.0, "conduction": 1.41}, "amorphous HfO₂": {"valence": -3.21, "conduction": 3.14}}, "TASK": {"Si": {"valence": 0.0, "conduction": 1.0}, "amorphous HfO₂": {"valence": -2.6, "conduction": 2.72}}, "r²SCAN": {"Si": {"valence": 0.0, "conduction": 0.76}, "amorphous HfO₂": {"valence": -2.33, "conduction": 2.12}}, "G₀W₀ from HSE06, in the bulk crystal, on HSE06's scale, with no like correction to the defect's levels": {"known_error": "G₀W₀'s edges aren't shown to be better than the hybrids'. It has no vertex terms or vibrations, its gap of Si is 1.41 eV, or 26% over the 1.12 measured at room temperature, and a start from r²SCAN made seven crystals' gaps 6 to 15% narrower.", "Si": {"valence": -0.55, "conduction": 0.86}}}, "lowest held charges as the Fermi level rises through the gap of Si": {"HSE06": ["+2", "0"], "HISS": ["+2", "0"], "TASK": ["+2", "0"], "r²SCAN": ["+2", "0"]}, "charge_transition_levels": [{"charges": "+2/+1", "eV": {"HSE06": 1.01, "HISS": 1.25, "TASK": 0.76, "r²SCAN": 0.6}, "against Si": {"in the gap": ["HSE06", "HISS", "TASK", "r²SCAN"]}, "in_HSE06": {"both_charges_can_be_the_lowest": false, "mass_weighted_distortion_angstrom_root_u": 6.4, "that without the shift of the whole Si against the rest": 4.7, "note": "The two charges differ in their bonds, so the distortion and any relaxation energy include that rebonding, which may have a barrier.", "from the edges of Si, eV": {"over_valence": 1.01, "under_conduction": 0.12}, "from the edges of amorphous HfO₂, eV": {"over_valence": 3.87, "under_conduction": 1.69}, "at the fixed atoms of charge +2": {"vertical_level_eV": 1.33, "relaxation_energy_eV": 0.32}, "at the fixed atoms of charge +1": {"vertical_level_eV": 0.47, "relaxation_energy_eV": 0.54}, "eV in a cell of twice the area": 0.98}}, {"charges": "+2/0", "eV": {"HSE06": 0.45, "HISS": 0.65, "TASK": 0.17, "r²SCAN": 0.21}, "against Si": {"in the gap": ["HSE06", "HISS", "TASK", "r²SCAN"]}, "in_HSE06": {"both_charges_can_be_the_lowest": true, "mass_weighted_distortion_angstrom_root_u": 32.4, "note": "The two charges differ in their bonds, so the distortion and any relaxation energy include that rebonding, which may have a barrier.", "from the edges of Si, eV": {"over_valence": 0.45, "under_conduction": 0.67}, "from the edges of amorphous HfO₂, eV": {"over_valence": 3.31, "under_conduction": 2.24}, "eV in a cell of twice the area": 0.43}}, {"charges": "+1/0", "eV": {"HSE06": -0.1, "HISS": 0.04, "TASK": -0.42, "r²SCAN": -0.18}, "against Si": {"under the valence edge": ["HSE06", "TASK", "r²SCAN"], "in the gap": ["HISS"]}, "in_HSE06": {"both_charges_can_be_the_lowest": false, "mass_weighted_distortion_angstrom_root_u": 32.5, "note": "The two charges differ in their bonds, so the distortion and any relaxation energy include that rebonding, which may have a barrier.", "from the edges of Si, eV": {"over_valence": -0.1, "under_conduction": 1.23}, "from the edges of amorphous HfO₂, eV": {"over_valence": 2.75, "under_conduction": 2.8}, "eV in a cell of twice the area": -0.13}}, {"charges": "0/−1", "eV": {"HSE06": 1.28, "HISS": 1.57, "TASK": 1.33, "r²SCAN": 0.98}, "against Si": {"over the conduction edge": ["HSE06", "HISS", "TASK", "r²SCAN"]}, "in_HSE06": {"both_charges_can_be_the_lowest": false, "mass_weighted_distortion_angstrom_root_u": 12.1, "note": "The two charges differ in their bonds, so the distortion and any relaxation energy include that rebonding, which may have a barrier.", "from the edges of Si, eV": {"over_valence": 1.28, "under_conduction": -0.16}, "from the edges of amorphous HfO₂, eV": {"over_valence": 4.14, "under_conduction": 1.42}, "at the fixed atoms of charge −1": {"vertical_level_eV": 0.37, "relaxation_energy_eV": 0.91}, "eV in a cell of twice the area": 1.17}}, {"charges": "0/−2", "eV": {"HISS": 1.44, "TASK": 1.12, "r²SCAN": 0.9}, "against Si": {"over the conduction edge": ["HSE06", "HISS", "TASK", "r²SCAN"]}, "in_HSE06": {"both_charges_can_be_the_lowest": true, "mass_weighted_distortion_angstrom_root_u": 13.1, "that without the shift of the whole Si against the rest": 11.5, "note": "The two charges differ in their bonds, so the distortion and any relaxation energy include that rebonding, which may have a barrier.", "from the edges of Si, eV": {"under_conduction": -0.03}, "from the edges of amorphous HfO₂, eV": {"over_valence": 4.01, "under_conduction": 1.54}, "eV in a cell of twice the area": 1.1}}, {"charges": "−1/−2", "eV": {"HSE06": 1.04, "HISS": 1.3, "TASK": 0.92, "r²SCAN": 0.83}, "against Si": {"in the gap": ["HSE06", "HISS", "TASK"], "over the conduction edge": ["r²SCAN"]}, "in_HSE06": {"both_charges_can_be_the_lowest": false, "mass_weighted_distortion_angstrom_root_u": 5.5, "that without the shift of the whole Si against the rest": 3.9, "from the edges of Si, eV": {"over_valence": 1.04, "under_conduction": 0.09}, "from the edges of amorphous HfO₂, eV": {"over_valence": 3.89, "under_conduction": 1.66}, "at the fixed atoms of charge −1": {"vertical_level_eV": 1.45, "relaxation_energy_eV": 0.41}, "at the fixed atoms of charge −2": {"vertical_level_eV": 0.66, "relaxation_energy_eV": 0.38}, "eV in a cell of twice the area": 1.03}}], "U = E(q+1) + E(q−1) − 2E(q), in eV, by q": {"+1": {"HSE06": -1.11, "HISS": -1.21, "TASK": -1.17}, "0": {"HSE06": 1.38, "HISS": 1.53, "TASK": 1.75}, "−1": {"HSE06": -0.24, "HISS": -0.26, "TASK": -0.42, "r²SCAN": -0.15}}, "charge_states": [{"charge": "+2", "formation_energy_eV": {"HSE06": 1.09, "HISS": 0.96, "r²SCAN": 1.44}, "in_HSE06": {"net_spin_moment_mu_B": 0, "atoms": [{"atom": "Hf238", "bonds_angstrom": {"O119": 1.933, "O152": 2.029, "O116": 2.239, "Si22": 2.824, "Si13": 2.842}, "iao_charge": 1.11}, {"atom": "O119", "bonds_angstrom": {"Si1": 1.651, "Hf238": 1.933}, "bond_angles_degrees": [126.4], "iao_charge": -0.78, "iao_charge_in_the_clean_stack": -0.84}, {"atom": "Hf213", "bonds_angstrom": {"O222": 1.972, "O175": 2.055, "O230": 2.058, "O167": 2.103, "O202": 2.104}, "iao_charge": 1.6, "iao_charge_in_the_clean_stack": 1.59}, {"atom": "Hf135", "bonds_angstrom": {"O193": 1.936, "O234": 2.1, "O194": 2.132, "O132": 2.141, "O178": 2.224, "O229": 2.349}, "iao_charge": 1.6, "iao_charge_in_the_clean_stack": 1.6}, {"atom": "O237", "bonds_angstrom": {"Hf220": 2.055, "Hf223": 2.193, "Hf205": 2.261, "Hf206": 2.471}, "bond_angles_degrees": [94.6, 98.5, 98.8, 100.1, 106.0, 153.1], "iao_charge": -0.81, "iao_charge_in_the_clean_stack": -0.8}, {"atom": "O152", "bonds_angstrom": {"Hf238": 2.029, "Hf169": 2.18, "Hf153": 2.198}, "bond_angles_degrees": [112.2, 112.3, 124.3], "iao_charge": -0.81, "iao_charge_in_the_clean_stack": -0.78}, {"atom": "Hf223", "bonds_angstrom": {"O180": 2.055, "O167": 2.106, "O159": 2.115, "O237": 2.193, "O225": 2.196, "O133": 2.286, "O230": 2.464}, "iao_charge": 1.62, "iao_charge_in_the_clean_stack": 1.61}], "new_bonds_angstrom": {"Si1–Si19": 2.56, "Si13–Hf238": 2.84, "Si22–Hf238": 2.82, "O116–Hf238": 2.24, "O119–Hf238": 1.93, "O126–Hf147": 2.38, "O152–Hf238": 2.03, "Hf179–O181": 2.39, "Hf223–O237": 2.19}, "broken_bonds_angstrom": {"O119–Hf213": 3.43, "Hf135–O237": 3.01, "O152–Hf223": 3.39}, "largest_move_of_a_host_atom_angstrom": {"within 5 Å": 1.3, "beyond": 0.59}, "localised_orbitals": [{"eV": 1.34, "spin": "both", "filling": 0.0, "share_on_the_near_atoms": 0.52, "largest_shares": {"Hf238": 0.21, "Si22": 0.06, "Si8": 0.05, "Si13": 0.05}}], "included_correction_for_periodic_images_eV": 0.12, "near_atoms_angstrom": {"Hf238": [-0.32, 1.28, -1.18], "Si8": [-1.01, -1.24, -1.15], "Si22": [-0.38, 1.49, 1.64], "O119": [1.6, 1.3, -1.39], "O116": [-2.22, 0.09, -1.26], "Si1": [2.71, 0.85, -0.26], "Si19": [2.45, -0.86, 1.63], "Si15": [-1.8, -2.62, 0.57], "O126": [-1.26, -1.85, -2.67], "Si13": [-1.96, 2.94, 0.45], "O152": [-1.07, 1.58, -3.05], "Si31": [-1.74, 0.28, 3.15], "Si5": [-3.31, 1.34, -0.87], "Si23": [-3.11, -1.18, 1.91], "Si32": [1.06, -2.27, 3.09], "O117": [3.8, 0.06, -1.22], "Hf153": [-1.83, -0.28, -3.94], "O121": [1.9, -3.55, -2.07], "O230": [0.98, 0.2, -4.82], "Hf169": [-2.23, 3.32, -3.64], "Hf213": [2.88, 0.94, -4.55], "O202": [4.53, -0.25, -3.99], "O133": [-1.63, 0.62, -5.82], "O225": [-0.8, 3.62, -4.94], "O167": [1.9, 2.65, -5.25], "Hf223": [0.11, 2.05, -6.18], "O175": [4.32, 2.4, -4.35], "O222": [3.31, 0.03, -6.24], "O180": [1.22, 0.85, -7.42], "Hf206": [-3.2, 1.66, -7.01], "O159": [0.19, 3.89, -7.24], "O237": [-0.98, 1.84, -8.08], "O194": [-2.82, 0.07, -8.25], "Hf205": [0.71, 1.05, -9.36], "Hf220": [3.74, -8.84], "O234": [-0.51, -0.72, -9.81], "Hf135": [-2.29, 0.28, -10.3], "O229": [-2.64, 2.6, -10.15], "O178": [-0.48, 1.41, -10.95], "O193": [-3.54, -1.15, -10.66], "O132": [-2.46, 0.96, -12.32]}}, "change of HSE06's formation energy in a cell of twice the area, eV": -0.04, "higher_forms_without_the_electronic_search": {"r²SCAN": [{"eV_higher": 0.23, "net_spin_moment_mu_B": 0, "new_bonds_angstrom": {"Si8–O121": 1.72, "Si8–Hf238": 2.6, "Si15–Hf238": 2.94, "Si22–Hf238": 2.66, "O116–Hf238": 2.02, "O119–Hf238": 1.97}, "broken_bonds_angstrom": {"Si8–Si15": 2.98, "Si8–O116": 3.37, "O119–Hf213": 3.9}}, {"eV_higher": 0.41, "net_spin_moment_mu_B": 0, "new_bonds_angstrom": {"Si13–Hf238": 2.69, "Si19–Si22": 2.52, "Si22–Hf238": 3.08, "O116–Hf238": 2.23, "O119–Hf238": 2.09, "O126–Hf147": 2.4, "O152–Hf238": 2.01, "Hf179–O181": 2.37, "Hf223–O237": 2.18}, "broken_bonds_angstrom": {"Si13–Si22": 3.4, "Hf135–O237": 3.03, "O152–Hf223": 3.15}}, {"eV_higher": 0.9, "net_spin_moment_mu_B": 0, "new_bonds_angstrom": {"Si1–Hf238": 2.63, "Si9–Hf238": 2.57, "Si17–Hf238": 2.98, "Si18–Hf238": 3.01, "Si19–Hf238": 2.58, "Si22–Hf238": 2.59, "Si27–Hf238": 2.71, "Si30–Hf238": 2.74, "Si33–Hf238": 3.18}, "broken_bonds_angstrom": {"Si1–Si9": 2.91, "O116–Hf153": 3.07, "O123–Hf211": 3.24}}, {"eV_higher": 1.04, "net_spin_moment_mu_B": 0, "new_bonds_angstrom": {"Si8–Hf238": 2.64, "Si15–Hf238": 2.56, "Si19–Hf238": 2.58, "Si22–Hf238": 2.59, "Si23–Hf238": 3.05, "Si24–Hf238": 3.01, "Si31–Hf238": 2.73, "Si32–Hf238": 2.72, "Si40–Hf238": 3.17}, "broken_bonds_angstrom": {"Si8–Si15": 2.81, "O123–Hf211": 3.05}}, {"eV_higher": 1.51, "net_spin_moment_mu_B": 0, "new_bonds_angstrom": {"Si8–Hf238": 2.71, "Si11–Hf238": 2.8, "Si19–Hf238": 2.67, "O117–Hf238": 2.08, "O121–Hf238": 2.2, "O126–Hf147": 2.36, "Hf179–O181": 2.55}}]}}, {"charge": "+1", "formation_energy_eV": {"HSE06": 2.1, "HISS": 2.21, "r²SCAN": 2.04}, "in_HSE06": {"net_spin_moment_mu_B": 1, "atoms": [{"atom": "Hf238", "bonds_angstrom": {"O119": 1.972, "O152": 2.052, "O116": 2.345, "Si8": 2.577, "Si22": 2.843, "Si13": 2.952}, "iao_charge": 0.9}, {"atom": "O119", "bonds_angstrom": {"Si1": 1.673, "Hf238": 1.972}, "bond_angles_degrees": [117.0], "iao_charge": -0.8, "iao_charge_in_the_clean_stack": -0.84}, {"atom": "Hf213", "bonds_angstrom": {"O222": 2.007, "O175": 2.046, "O230": 2.079, "O167": 2.107, "O202": 2.108}, "iao_charge": 1.61, "iao_charge_in_the_clean_stack": 1.59}, {"atom": "Hf135", "bonds_angstrom": {"O193": 1.94, "O234": 2.101, "O194": 2.114, "O132": 2.152, "O178": 2.219, "O229": 2.325}, "iao_charge": 1.59, "iao_charge_in_the_clean_stack": 1.6}, {"atom": "O237", "bonds_angstrom": {"Hf220": 2.06, "Hf223": 2.207, "Hf205": 2.286, "Hf206": 2.437}, "bond_angles_degrees": [94.8, 98.7, 99.0, 99.0, 106.4, 153.4], "iao_charge": -0.81, "iao_charge_in_the_clean_stack": -0.8}, {"atom": "O152", "bonds_angstrom": {"Hf238": 2.052, "Hf169": 2.115, "Hf153": 2.211}, "bond_angles_degrees": [102.7, 115.1, 130.0], "iao_charge": -0.81, "iao_charge_in_the_clean_stack": -0.78}, {"atom": "Hf223", "bonds_angstrom": {"O180": 2.066, "O167": 2.11, "O159": 2.154, "O225": 2.179, "O237": 2.207, "O133": 2.303, "O230": 2.382}, "iao_charge": 1.62, "iao_charge_in_the_clean_stack": 1.61}], "new_bonds_angstrom": {"Si1–Si19": 2.59, "Si8–Hf238": 2.58, "Si13–Hf238": 2.95, "Si22–Hf238": 2.84, "O116–Hf238": 2.35, "O119–Hf238": 1.97, "O125–Hf143": 2.71, "O126–Hf147": 2.27, "O152–Hf238": 2.05, "Hf179–O181": 2.34, "Hf223–O237": 2.21}, "broken_bonds_angstrom": {"O119–Hf213": 2.95, "Hf135–O237": 3.0, "O152–Hf223": 3.25}, "largest_move_of_a_host_atom_angstrom": {"within 5 Å": 1.05, "beyond": 0.65}, "hirshfeld_spins": {"Hf238": 0.45, "Si8": 0.08}, "hyperfine_couplings_MHz": [{"atom": "Hf238", "isotope": "Hf-177", "isotropic": 83.0, "principal_values": [66.4, 86.9, 95.8]}, {"atom": "Si22", "isotope": "Si-29", "isotropic": 46.1, "principal_values": [42.7, 46.0, 49.5]}, {"atom": "Si8", "isotope": "Si-29", "isotropic": 37.7, "principal_values": [27.0, 38.7, 47.2]}, {"atom": "O116", "isotope": "O-17", "isotropic": -5.1, "principal_values": [-12.0, -2.3, -0.8]}], "localised_orbitals": [{"eV": 0.52, "spin": "up", "filling": 1.0, "share_on_the_near_atoms": 0.73, "largest_shares": {"Hf238": 0.35, "Si8": 0.09, "Si22": 0.06}}], "included_correction_for_periodic_images_eV": 0.01, "near_atoms_angstrom": {"Hf238": [-0.2, 1.18, -1.32], "Si8": [-0.98, -1.27, -1.15], "Si22": [-0.31, 1.46, 1.51], "O119": [1.74, 1.12, -1.68], "O116": [-2.24, 0.04, -1.5], "Si1": [2.74, 0.79, -0.38], "Si19": [2.44, -0.9, 1.57], "Si15": [-1.83, -2.66, 0.52], "Si13": [-1.89, 2.88, 0.4], "Si31": [-1.66, 0.27, 3.09], "O126": [-1.28, -1.97, -2.65], "Si5": [-3.23, 1.31, -0.93], "O152": [-1.07, 1.67, -3.11], "Si23": [-3.07, -1.2, 1.9], "Si32": [1.06, -2.31, 3.05], "O117": [3.93, 0.02, -1.23], "Hf153": [-1.83, -0.28, -3.83], "O121": [1.9, -3.54, -2.05], "O230": [0.93, 0.25, -4.81], "Hf213": [2.84, 0.97, -4.41], "Hf169": [-2.25, 3.34, -3.64], "O202": [4.51, -0.22, -3.95], "O133": [-1.68, 0.64, -5.77], "O167": [1.88, 2.68, -5.18], "O225": [-0.84, 3.66, -4.97], "Hf223": [0.1, 2.06, -6.12], "O175": [4.29, 2.41, -4.31], "O222": [3.29, 0.09, -6.15], "O180": [1.23, 0.9, -7.4], "Hf206": [-3.2, 1.71, -6.97], "O159": [0.21, 3.91, -7.22], "O237": [-1.0, 1.87, -8.02], "O194": [-2.84, 0.1, -8.22], "Hf205": [0.7, 1.08, -9.33], "Hf220": [3.76, -8.8], "O234": [-0.52, -0.69, -9.81], "Hf135": [-2.3, 0.33, -10.25], "O229": [-2.67, 2.63, -10.12], "O178": [-0.51, 1.46, -10.9], "O193": [-3.53, -1.12, -10.64], "O132": [-2.46, 0.98, -12.3]}}, "change of HSE06's formation energy in a cell of twice the area, eV": -0.07, "higher_forms_without_the_electronic_search": {"r²SCAN": [{"eV_higher": 0.1, "net_spin_moment_mu_B": 1, "new_bonds_angstrom": {"Si8–Hf238": 2.58, "Si13–Hf238": 3.0, "Si22–Hf238": 2.87, "O116–Hf238": 2.33, "O119–Hf238": 2.01, "O125–Hf143": 2.69, "O126–Hf147": 2.26, "O152–Hf238": 2.04, "Hf179–O181": 2.36, "Hf223–O237": 2.21}, "broken_bonds_angstrom": {"Hf135–O237": 3.02, "O152–Hf223": 3.18}}, {"eV_higher": 0.22, "net_spin_moment_mu_B": 1, "new_bonds_angstrom": {"Si8–O121": 1.81, "Si8–Hf238": 2.63, "Si19–Hf238": 3.07, "Si22–Hf238": 2.76, "O116–Hf238": 2.07, "O119–Hf238": 2.1, "O126–Hf147": 2.52}, "broken_bonds_angstrom": {"Si8–O116": 3.1, "O123–Hf211": 2.93}}, {"eV_higher": 0.68, "net_spin_moment_mu_B": 1, "new_bonds_angstrom": {"Si8–Hf238": 2.54, "Si19–Hf238": 2.87, "Si22–Hf238": 2.68, "O116–Hf238": 2.19, "O119–Hf238": 2.18}, "broken_bonds_angstrom": {"O116–Hf153": 3.11, "O123–Hf211": 3.31}}]}}, {"charge": "0", "formation_energy_eV": {"HSE06": 2.0, "HISS": 2.26, "r²SCAN": 1.86}, "in_HSE06": {"net_spin_moment_mu_B": 0, "atoms": [{"atom": "Hf238", "bonds_angstrom": {"O116": 2.092, "Si8": 2.583, "Si22": 2.615, "Si1": 2.814, "Si15": 2.857, "Si19": 2.931}, "iao_charge": 0.76}, {"atom": "Si8", "bonds_angstrom": {"O126": 1.597, "O121": 1.727, "Hf238": 2.583}, "bond_angles_degrees": [102.5, 107.7, 149.8], "iao_charge": 0.92, "iao_charge_in_the_clean_stack": 1.04}, {"atom": "Si15", "bonds_angstrom": {"Si24": 2.328, "Si7": 2.365, "Si23": 2.398, "Hf238": 2.857}, "bond_angles_degrees": [88.6, 93.8, 107.6, 111.8, 113.9, 139.3], "iao_charge": -0.21, "iao_charge_in_the_clean_stack": -0.16}, {"atom": "O116", "bonds_angstrom": {"Si5": 1.688, "Hf238": 2.092, "Hf153": 2.512}, "bond_angles_degrees": [115.9, 120.6, 123.3], "iao_charge": -0.84, "iao_charge_in_the_clean_stack": -0.88}], "new_bonds_angstrom": {"Si1–Hf238": 2.81, "Si8–O121": 1.73, "Si8–Hf238": 2.58, "Si15–Hf238": 2.86, "Si19–Hf238": 2.93, "Si22–Hf238": 2.61, "O116–Hf238": 2.09}, "broken_bonds_angstrom": {"Si8–Si15": 3.06, "Si8–O116": 3.27}, "largest_move_of_a_host_atom_angstrom": {"within 5 Å": 1.87, "beyond": 0.18}, "included_correction_for_periodic_images_eV": -0.08, "near_atoms_angstrom": {"Hf238": [0.0, 0.0, 0.0], "O116": [-1.51, 0.48, -1.36], "Si8": [0.69, -1.92, -1.58], "Si22": [-0.31, 1.71, 1.96], "Si1": [2.45, 0.99, -0.98], "Si15": [-1.41, -2.42, 0.58], "Si19": [2.1, -1.02, 1.77], "Si5": [-2.79, 1.48, -0.91], "O126": [-0.25, -1.68, -2.85], "Si13": [-1.81, 3.0, 0.64], "Si31": [-1.69, 0.28, 3.24], "Si23": [-2.99, -1.13, 1.84], "O119": [2.3, 1.44, -2.54], "O117": [3.8, 0.04, -1.13], "Hf153": [-1.48, -0.23, -3.77], "O121": [1.68, -3.3, -1.91], "Si32": [1.08, -2.43, 3.34], "Si24": [-0.3, -3.82, 2.07], "Si7": [-2.45, -4.21, -0.56]}}, "change of HSE06's formation energy in a cell of twice the area, eV": -0.1, "higher_forms_without_the_electronic_search": {"r²SCAN": [{"eV_higher": 0.39, "net_spin_moment_mu_B": 0, "new_bonds_angstrom": {"Si8–Hf238": 2.63, "Si13–Hf238": 2.74, "Si19–Si22": 2.59, "Si22–Hf238": 2.86, "O116–Hf238": 2.35, "O119–Hf238": 2.25, "O125–Hf143": 2.71, "O126–Hf147": 2.34, "O152–Hf238": 2.14, "Hf179–O181": 2.29, "Hf223–O237": 2.2}, "broken_bonds_angstrom": {"Si13–Si22": 3.26, "Hf135–O237": 3.04, "O152–Hf223": 3.14}}, {"eV_higher": 0.42, "net_spin_moment_mu_B": 0, "new_bonds_angstrom": {"Si1–Hf238": 3.02, "Si8–O121": 1.82, "Si8–Hf213": 3.17, "Si15–Hf238": 2.75, "Si19–Hf238": 2.97, "Si22–Hf238": 2.78, "O116–Hf238": 2.09, "O126–Hf238": 2.14}, "broken_bonds_angstrom": {"Si8–Si15": 4.57, "Si8–O116": 4.01}}, {"eV_higher": 0.56, "net_spin_moment_mu_B": 0, "new_bonds_angstrom": {"Si8–Hf238": 2.67, "Si19–Hf238": 2.58, "Si22–Hf238": 2.77, "O117–Hf238": 2.14, "O126–Hf147": 2.35, "Hf179–O181": 2.41}}, {"eV_higher": 0.6, "net_spin_moment_mu_B": 0, "new_bonds_angstrom": {"Si1–Hf238": 2.82, "Si8–Hf238": 2.54, "Si15–Hf238": 2.95, "Si19–Hf238": 2.55, "Si22–Hf238": 2.59, "O126–Hf147": 2.64, "Hf179–O181": 2.51}}, {"eV_higher": 0.72, "net_spin_moment_mu_B": 0, "new_bonds_angstrom": {"Si8–Hf238": 2.67, "Si19–Hf238": 2.58, "Si22–Hf238": 2.77, "O117–Hf238": 2.14, "O126–Hf147": 2.35, "Hf179–O181": 2.42, "Hf223–O237": 2.39}, "broken_bonds_angstrom": {"Hf135–O237": 3.12}}, {"eV_higher": 0.79, "net_spin_moment_mu_B": 0, "new_bonds_angstrom": {"Si1–Hf238": 2.51, "Si8–Hf238": 2.66, "Si19–Hf238": 2.69, "Si22–Hf238": 2.7, "O117–Hf211": 2.68, "O119–Hf238": 2.28, "O126–Hf147": 2.4, "Hf179–O181": 2.51}}, {"eV_higher": 0.96, "net_spin_moment_mu_B": 0, "new_bonds_angstrom": {"Si1–Hf238": 2.52, "Si8–Hf238": 2.92, "Si9–Hf238": 2.94, "Si19–Hf238": 2.57, "Si22–Hf238": 2.55}, "broken_bonds_angstrom": {"Si1–Si9": 2.86}}]}}, {"charge": "−1", "formation_energy_eV": {"HSE06": 3.29, "HISS": 3.83, "r²SCAN": 2.84}, "in_HSE06": {"net_spin_moment_mu_B": 1, "atoms": [{"atom": "Hf238", "bonds_angstrom": {"O116": 2.153, "O126": 2.167, "Si15": 2.793, "Si22": 2.799, "Si1": 2.877, "Si19": 2.93}, "iao_charge": 0.97}, {"atom": "Si8", "bonds_angstrom": {"O126": 1.695, "O121": 1.852}, "bond_angles_degrees": [104.1], "iao_charge": 0.52, "iao_charge_in_the_clean_stack": 1.04}, {"atom": "Si15", "bonds_angstrom": {"Si24": 2.312, "Si7": 2.358, "Si23": 2.361, "Hf238": 2.793}, "bond_angles_degrees": [93.0, 99.5, 109.8, 111.7, 116.1, 126.7], "iao_charge": -0.31, "iao_charge_in_the_clean_stack": -0.16}, {"atom": "O116", "bonds_angstrom": {"Si5": 1.674, "Hf238": 2.153, "Hf153": 2.334}, "bond_angles_degrees": [106.7, 121.1, 132.0], "iao_charge": -0.84, "iao_charge_in_the_clean_stack": -0.88}], "new_bonds_angstrom": {"Si1–Hf238": 2.88, "Si8–O121": 1.85, "Si15–Hf238": 2.79, "Si19–Hf238": 2.93, "Si22–Hf238": 2.8, "O116–Hf238": 2.15, "O126–Hf238": 2.17}, "broken_bonds_angstrom": {"Si8–Si15": 4.42, "Si8–O116": 3.97}, "largest_move_of_a_host_atom_angstrom": {"within 5 Å": 2.82, "beyond": 0.19}, "hirshfeld_spins": {"Si8": 0.26, "Hf238": 0.26, "Si1": 0.07, "Si9": 0.05}, "hyperfine_couplings_MHz": [{"atom": "Si9", "isotope": "Si-29", "isotropic": -65.4, "principal_values": [-79.5, -58.9, -57.8]}, {"atom": "Si8", "isotope": "Si-29", "isotropic": 11.0, "principal_values": [-78.9, 51.6, 60.3]}, {"atom": "Si1", "isotope": "Si-29", "isotropic": -52.4, "principal_values": [-69.7, -46.8, -40.8]}, {"atom": "O126", "isotope": "O-17", "isotropic": -8.0, "principal_values": [-21.6, -2.6, 0.0]}], "localised_orbitals": [{"eV": 0.42, "spin": "up", "filling": 1.0, "share_on_the_near_atoms": 0.59, "largest_shares": {"Hf238": 0.17, "Si8": 0.13, "Si1": 0.12, "Si9": 0.08}}], "included_correction_for_periodic_images_eV": 0.06, "near_atoms_angstrom": {"Hf238": [0.07, -0.28, -0.38], "O116": [-1.64, 0.5, -1.42], "Si22": [-0.4, 1.6, 1.65], "O126": [0.03, -1.13, -2.37], "Si19": [2.01, -0.99, 1.7], "Si15": [-1.44, -2.37, 0.67], "Si1": [2.57, 1.04, -0.94], "Si8": [1.69, -1.46, -2.3], "Si5": [-2.9, 1.5, -0.93], "Si31": [-1.71, 0.32, 3.19], "Si13": [-1.91, 3.05, 0.57], "O119": [2.27, 1.55, -2.47], "Si23": [-3.03, -1.13, 1.91], "Hf153": [-1.43, -0.16, -3.65], "O117": [4.04, 0.27, -1.19], "Si32": [1.05, -2.42, 3.31], "O121": [1.78, -3.28, -2.03], "Si24": [-0.33, -3.83, 2.08], "Si7": [-2.46, -4.12, -0.54]}}, "change of HSE06's formation energy in a cell of twice the area, eV": -0.21, "higher_forms_without_the_electronic_search": {"r²SCAN": [{"eV_higher": 0.15, "net_spin_moment_mu_B": 1, "new_bonds_angstrom": {"Si1–Hf238": 2.78, "Si8–O121": 1.75, "Si8–Hf238": 2.54, "Si15–Hf238": 2.8, "Si19–Hf238": 2.95, "Si22–Hf238": 2.63, "O116–Hf238": 2.14, "O126–Hf147": 2.75}, "broken_bonds_angstrom": {"Si8–Si15": 3.08, "Si8–O116": 3.28}}, {"eV_higher": 0.25, "net_spin_moment_mu_B": 1, "new_bonds_angstrom": {"Si1–Hf238": 2.84, "Si8–O121": 1.84, "Si8–Hf147": 2.96, "Si15–Hf238": 2.81, "Si19–Hf238": 2.93, "Si22–Hf238": 2.8, "O116–Hf238": 2.14, "O126–Hf238": 2.14}, "broken_bonds_angstrom": {"Si8–Si15": 2.8, "Si8–O116": 3.67}}, {"eV_higher": 0.46, "net_spin_moment_mu_B": 1, "new_bonds_angstrom": {"Si8–Hf238": 2.59, "Si19–Hf238": 2.57, "Si22–Hf238": 2.74, "O117–Hf238": 2.15, "O126–Hf147": 2.32, "Hf179–O181": 2.35}}, {"eV_higher": 0.53, "net_spin_moment_mu_B": 1, "new_bonds_angstrom": {"Si1–Hf238": 2.84, "Si8–Hf238": 2.5, "Si15–Hf238": 2.87, "Si19–Hf238": 2.52, "Si22–Hf238": 2.62, "O126–Hf147": 2.43, "Hf179–O181": 2.4}}, {"eV_higher": 0.6, "net_spin_moment_mu_B": 1, "new_bonds_angstrom": {"Si1–Hf238": 2.69, "Si8–Hf238": 2.56, "Si19–Hf238": 2.58, "Si22–Hf238": 2.6, "O126–Hf147": 2.34, "Hf179–O181": 2.4}}, {"eV_higher": 0.66, "net_spin_moment_mu_B": 1, "new_bonds_angstrom": {"Si1–Hf238": 2.52, "Si8–Hf238": 2.66, "Si19–Hf238": 2.68, "Si22–Hf238": 2.67, "O117–Hf211": 2.5, "O119–Hf238": 2.3, "O126–Hf147": 2.36, "Hf179–O181": 2.44}}, {"eV_higher": 1.36, "net_spin_moment_mu_B": 1, "new_bonds_angstrom": {"Si1–Hf238": 2.75, "Si15–Hf238": 2.97, "Si19–Hf238": 2.79, "Si22–Hf238": 2.73, "O116–Hf238": 2.23, "O126–Hf238": 2.18}, "broken_bonds_angstrom": {"O116–Hf153": 3.19}}]}}, {"charge": "−2", "formation_energy_eV": {"HSE06": 4.32, "HISS": 5.13, "r²SCAN": 3.67}, "in_HSE06": {"net_spin_moment_mu_B": 0, "atoms": [{"atom": "Hf238", "bonds_angstrom": {"O126": 2.158, "O116": 2.21, "Si1": 2.797, "Si15": 2.806, "Si22": 2.836, "Si19": 2.937}, "iao_charge": 0.9}, {"atom": "Si8", "bonds_angstrom": {"O126": 1.738, "O121": 1.898}, "bond_angles_degrees": [109.4], "iao_charge": 0.29, "iao_charge_in_the_clean_stack": 1.04}, {"atom": "Si15", "bonds_angstrom": {"Si24": 2.315, "Si7": 2.359, "Si23": 2.363, "Hf238": 2.806}, "bond_angles_degrees": [92.7, 101.3, 109.5, 110.7, 117.3, 125.0], "iao_charge": -0.31, "iao_charge_in_the_clean_stack": -0.16}, {"atom": "O116", "bonds_angstrom": {"Si5": 1.667, "Hf238": 2.21, "Hf153": 2.263}, "bond_angles_degrees": [105.3, 122.2, 132.4], "iao_charge": -0.85, "iao_charge_in_the_clean_stack": -0.88}], "new_bonds_angstrom": {"Si1–Hf238": 2.8, "Si8–O121": 1.9, "Si15–Hf238": 2.81, "Si19–Hf238": 2.94, "Si22–Hf238": 2.84, "O116–Hf238": 2.21, "O126–Hf238": 2.16}, "broken_bonds_angstrom": {"Si8–Si15": 4.28, "Si8–O116": 3.97}, "largest_move_of_a_host_atom_angstrom": {"within 5 Å": 2.77, "beyond": 0.12}, "localised_orbitals": [{"eV": 0.7, "spin": "both", "filling": 1.0, "share_on_the_near_atoms": 0.64, "largest_shares": {"Si8": 0.22, "Hf238": 0.17, "Si1": 0.1, "Si9": 0.06}}], "included_correction_for_periodic_images_eV": 0.16, "near_atoms_angstrom": {"Hf238": [0.12, -0.35, -0.47], "Si22": [-0.37, 1.5, 1.62], "O116": [-1.66, 0.48, -1.47], "O126": [-0.11, -1.23, -2.43], "Si19": [2.03, -1.05, 1.66], "Si15": [-1.4, -2.41, 0.68], "Si1": [2.53, 1.0, -0.9], "Si8": [1.57, -1.66, -2.31], "Si5": [-2.9, 1.46, -0.94], "Si13": [-1.88, 2.99, 0.58], "Si31": [-1.69, 0.28, 3.18], "O119": [2.29, 1.5, -2.46], "Si23": [-3.01, -1.17, 1.9], "Hf153": [-1.48, -0.15, -3.64], "O117": [3.98, 0.19, -1.15], "Si32": [1.08, -2.46, 3.3], "O121": [1.71, -3.52, -1.94], "Si24": [-0.31, -3.88, 2.09], "Si7": [-2.43, -4.16, -0.53]}}, "change of HSE06's formation energy in a cell of twice the area, eV": -0.22}], "charges_tried_and_not_held": {"r²SCAN": {"−3": "an electron lay in the stack's own empty states, wholly or in part", "−4": "an electron lay in the stack's own empty states, wholly or in part"}}, "agreement_of_the_functionals": {"formation_energies_of_one_sign": "5 of 5"}, "run_times": ["r²SCAN relaxation in our DFT code (237 atoms): 120 s on 16 vCPUs (AMD EPYC).", "search of the defect's forms with the learned potential PET-MAD, 2 runs (237 atoms): 753 to 796 s each on 16 vCPUs (AMD EPYC).", "r²SCAN single point with a search for lower states in our DFT code (237 atoms): 243 s on 16 vCPUs (AMD EPYC).", "r²SCAN rough single points on the proposed forms in our DFT code, 8 runs (237 atoms): 192 to 232 s each on 16 vCPUs (AMD EPYC 9755).", "r²SCAN relaxation in our DFT code, 59 runs (237 atoms): 13 to 39 s each on one H100.", "relaxations with a learned potential, and not DFT, 8 runs (237 atoms): 6 to 13 s each on one shared H100.", "r²SCAN single point with a search for lower states in our DFT code, 7 runs (237 atoms): 18 to 27 s each on one H100.", "HSE06 relaxation in our DFT code (237 atoms): 712 s on 16 vCPUs (AMD EPYC).", "HSE06 single point with a search for lower states in our DFT code (237 atoms): 1,194 s on 32 vCPUs (AMD EPYC).", "HSE06 relaxation in our DFT code, 11 runs (237 to 474 atoms): 22 to 151 s each on one H100.", "HSE06 single point with a search for lower states in our DFT code, 10 runs (237 atoms): 57 to 583 s each on one H100.", "HISS single point with a search for lower states in our DFT code, 5 runs (237 atoms): 70 to 88 s each on one H100.", "HISS single point with a search for lower states in our DFT code (237 atoms): 1,365 s on 32 vCPUs (AMD EPYC).", "TASK single point with a search for lower states in our DFT code, 5 runs (237 atoms): 17 to 27 s each on one H100.", "TASK single point with a search for lower states in our DFT code (237 atoms): 240 s on 16 vCPUs (AMD EPYC).", "HSE06 relaxation in our DFT code (474 atoms): 61 s on one H200."]}